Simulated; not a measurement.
{"formula": "W3Te2Se2S2", "space_group": "P3m1", "property": "effective masses", "method": {"name": "r²SCAN+rVV10 without spin–orbit coupling or phonons, as the bare bands' conductivity masses, averaged over each edge's carriers at 300 K", "program": "The DFT code and BoltzTraP2 26.3.1", "known_error": "Our tests don't cover masses that fail their checks, or that are from a gap under 0.1 eV."}, "notes": ["Carrier masses, by BoltzTraP2 on the DFT code's bands in r²SCAN+rVV10 without spin–orbit coupling, whose gap is 0.06 eV. They are averaged over the carriers in all of a band edge's valleys at 300 K, with one relaxation time. The figures in these notes are only a guide, and aren't given as values.", "Values are capped at 50 mₑ. A heavier mass is only rough, and the interpolation's noise can make it far too light."], "caution": "Some of these results are doubtful; see the notes after them.", "structure": {"cell": {"a": 3.323, "c": 20.614}, "sites": [["W", "1a", 0, 0, 0], ["W", "1a", 0, 0, 0.3559], ["W", "1b", "1/3", "2/3", 0.6634], ["Te", "1b", "1/3", "2/3", 0.0916], ["Te", "1b", "1/3", "2/3", 0.9083], ["Se", "1a", 0, 0, 0.583], ["Se", "1a", 0, 0, 0.7438], ["S", "1b", "1/3", "2/3", 0.2824], ["S", "1b", "1/3", "2/3", 0.4293]], "relaxed_in": "r²SCAN+rVV10", "starting_structure": "a calculated one from the Alexandria database"}, "values": {"electron_mass_mₑ": null, "hole_mass_mₑ": null}, "ground_state": {"method": "r²SCAN+rVV10", "program": "dft", "energy_above_hull_meV_per_atom": 81, "magnetic_order": "none"}, "notes_on_the_results": {"notes": ["Electrons, whose edge lies at K: 0.28 mₑ in the ab plane and over 99000 along c, with a harmonic mean of 0.42. Their density-of-states mass, with all bands and valleys, is 1.08 mₑ. At the edge's own wavevector, the next band lies 0.93 eV higher. Among the states within 0.1 eV of the edge, that vertical distance falls to about 0.91 eV.", "Holes, whose edge lies at L: 0.50 mₑ in the ab plane and over 67000 along c, with a harmonic mean of 0.75. Their density-of-states mass, with all bands and valleys, is 3.24 mₑ. At the edge's own wavevector, the next band lies 1.29 eV lower. Among the states within 0.1 eV of the edge, that vertical distance falls to about 0.56 eV.", "With a gap under 0.1 eV the masses are unsure, since a slight error in the levels could close it, or change a light mass greatly.", "The remaining notes are on the crystal's structure and ground state.", "In r²SCAN+rVV10, a gap as narrow as this crystal's is often half the real one, or less.", "Spin–orbit coupling takes the ground state's density of states at the Fermi level from 0.00 to 0.04 per eV per atom."]}, "run_times": {"this_property": ["r²SCAN+rVV10 single point with band energies, 2 runs (9 atoms, 288 k-points): 17 s (bands at 2 k-points) and 19 s (bands at 40 k-points) on 4 vCPUs (AMD EPYC).", "r²SCAN+rVV10 single point with band energies, 5 runs (9 atoms, 288 k-points): from 15 s (bands at 251 k-points) to 27 s (bands at 320 k-points) on 16 vCPUs (AMD EPYC), summing to 97 s.", "BoltzTraP2, band interpolation and Boltzmann transport (9 atoms, 4 bands, 603 irreducible k-points): 24 s on 4 vCPUs (AMD EPYC).", "Together these used 30 vCPU-minutes."]}}